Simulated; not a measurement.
{"formula": "Ni2PdTe2", "space_group": "C2/c", "property": "relaxed structure and formation energy", "method": {"name": "r²SCAN", "program": "our DFT code", "known_error": "On compounds other than oxides and halides in our tests, it missed measured formation enthalpies by 0.06 eV per atom and volumes by 1.6% on average. Its competing phases and elements may have used any of our builds. Put on one zero, their energies agreed within 0.13 meV per atom in nine of ten, but about one magnetic run in fifty ended in another state."}, "notes": ["A learned potential took the relaxation's first steps, and DFT finished it. No distortion of lower symmetry was looked for, except any that an order of spins or orbitals brings, so the crystal may be unstable against one.", "The values with spin–orbit coupling rest on a further run, with no atom moved. All the others leave it out. In our tests on six compounds, our DFT code and VASP differed by 0.01 eV per atom on average in the coupling's effect on the formation energy.", "The hull is built from a list of measured and predicted phases of these elements, in the same method. Most of those were relaxed by a learned potential and then loosely by DFT, which in a few left the potential's cell as it was.", "In our tests the cohesive energies of 22 transition metals missed by 0.4 eV per atom on average, and a compound carries its elements' errors in proportion.", "The states at the Fermi level are averaged over about 0.1 eV.", "The crystal's structure is within 0.1 Å of space group Ibam.", "The formation energy is relative to ferromagnetic fcc Ni, fcc Pd (ferromagnetic in r²SCAN, unlike the real metal; the moments lower that metal by about 10 meV per Pd atom) and trigonal Te."], "values": {"formation_energy_eV_per_atom": -0.124, "energy_above_hull_meV_per_atom": 117, "cohesive_energy_eV_per_atom": 3.71, "band_gap_eV": 0.0, "states_at_fermi_level_per_eV_per_atom": 0.63, "unenhanced_sommerfeld_coefficient_mJ_per_K2_per_mol_of_atoms": 1.5, "density_g_per_cm3": 8.89, "volume_Å3_per_atom": 17.9, "magnetic_order": "none", "formation_energy_with_spin_orbit_eV_per_atom": -0.114, "band_gap_with_spin_orbit_eV": 0.0, "states_at_fermi_level_with_spin_orbit_per_eV_per_atom": 0.65, "dimensions_of_bonding": 3, "is_polar": false, "nearest_neighbours_Å": {"Ni–Te": 2.5, "Ni–Pd": 2.71}, "neighbours": {"Ni": "5 Te at 2.50 to 2.79 Å and 2 Pd at 2.71 Å", "Pd": "4 Ni at 2.71 Å, 4 Te at 2.71 Å and 2 Pd at 2.76 Å [PdTe₄ tetrahedron, angles 96 to 119°]", "Te": "5 Ni at 2.50 to 2.79 Å and 2 Pd at 2.71 Å"}, "shortest_distances_of_other_pairs_Å": {"Ni–Ni": 3.26}, "lowest_mixture_of_other_formulas": [{"formula": "Ni3Te2", "space_group": "R32", "share_of_atoms": 0.667, "formation_energy_eV_per_atom": -0.162, "structure_is_by_analogy": true}, {"formula": "Pd3Te2", "space_group": "R32", "share_of_atoms": 0.333, "formation_energy_eV_per_atom": -0.398, "structure_is_from": "OQMD"}], "energy_above_that_mixture_meV_per_atom": 117}, "structure": {"cell": {"a": 8.377, "b": 10.272, "c": 5.517, "beta": 131.05}, "sites": [["Ni", "8f", 0.1801, 0.1135, 0.1821], ["Pd", "4e", 0, 0.5004, 0.25], ["Te", "8f", 0.2126, 0.1432, 0.7125]], "relaxed_in": "r²SCAN", "before_relaxation": {"source": "a calculated one from the Alexandria database", "space_group": "C2/c", "cell": {"a": 8.033, "b": 10.334, "c": 5.615, "beta": 128.83}, "sites": [["Ni", "8f", 0.1564, 0.1048, 0.2075], ["Pd", "4e", 0, 0.51, 0.25], ["Te", "8f", 0.2258, 0.1504, 0.727]]}}, "notes_on_the_results": {"notes": ["Through its 5 Te, Ni shares edges with 7 Ni and 2 Pd, and corners with 6 Ni (Ni–Te–Ni 112 to 169°) and 6 Pd. Through its 4 Te, Pd shares edges with 4 Ni and 2 Pd, and corners with 12 Ni.", "Another structure of this formula, one built by analogy in space group I4/mmm, lies 54 meV per atom below the crystal. That structure has a formation energy of −0.178 eV per atom and 18.1 Å³ per atom, and is listed with 20 atoms in its primitive cell. On its own mesh of k-points, that structure's gap is zero in r²SCAN.", "The Ni₃Te₂ in the mixture lies 14 meV per atom below a measured form, which is in space group P2_1/m (COD 1533591).", "No lower state came from starting with parallel or opposed spins."]}, "run_times": {"relaxation_and_ground_state": ["The learned potential PET-OMat, first guess at the structure, which DFT may not use (10 atoms): 9 s on 4 vCPUs (AMD EPYC).", "Our DFT code, r²SCAN single point, 4 runs (10 atoms): from 19 s (240 k-points, light settings) to 31 s (200 k-points, light settings) on 4 vCPUs (Intel Xeon), summing to 1.8 min.", "Our DFT code, r²SCAN single point, 9 runs (spin-polarised, light settings): from 10 s (10 atoms, 200 k-points) to 96 s (20 atoms, 120 k-points) on 16 vCPUs (Intel Xeon), summing to 5.9 min.", "Our DFT code, r²SCAN relaxation, 3 runs (10 atoms): from 28 s (504 k-points, 5 steps) to 33 s (224 k-points, 9 steps) on 16 vCPUs (Intel Xeon), summing to 93 s.", "Our DFT code, r²SCAN single point with band energies (10 atoms, 252 k-points, bands at 349 k-points): 37 s on 16 vCPUs (Intel Xeon).", "Our DFT code, r²SCAN single point with density of states (10 atoms, 128 k-points, 1,024-point k-mesh for the density of states): 18 s on 16 vCPUs (Intel Xeon).", "Our DFT code, r²SCAN+SOC single point with density of states (10 atoms, 128 k-points, 1,024-point k-mesh for the density of states): 52 s on 16 vCPUs (Intel Xeon).", "Together these used 2.6 vCPU-hours."]}}